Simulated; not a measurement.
{"formula": "Zr6FeSb2", "space_group": "P-62m", "property": "orbital make-up of the electronic states", "method": {"name": "r²SCAN, with Löwdin's projections of the states", "program": "our DFT code", "known_error": "In our tests on 61 crystals, our DFT code and VASP agreed within 0.05 eV on a centre and 1 point on a share nine times in ten, but another choice of orbitals often changes a share by 10 to 60% of itself, and typically moves a centre by 0.1 eV, or by 0.3 for an early metal's d and 0.7 for a metal's p."}, "notes": ["Our DFT code projects the states on free atoms' orbitals, made orthogonal by Löwdin's method, and our own script averages over energy, so counts and shares are approximate.", "A shell's centre is the mean energy of the middle 80% of its filled states, over all its element's atoms, and its marks are the means around their 10% and 90% points. Its count includes its share of the bonds, so a formally empty shell has one too.", "Energies are from the Fermi level, and states are counted down to −12 eV, or −17 for Zr 4d, Sb 5s and Sb 5p. A shell may have gaps between its marks, so its centre is a mean and needn't be a level. Weight in a distant band can pull a mark far out, and the centre too.", "Densities of states are of both spins, and are converged to about 5%, except beside narrow peaks and in dips. Those at the Fermi level are averaged over about 0.1 eV, so beside a steep edge they take in its tail.", "The rest of the states lies in shells that aren't named, such as most elements' outer s, or in no orbital, as between the atoms. Most metals' empty p shells aren't projected on, so their neighbours' counts and shares take in part of that weight.", "These states are calculated without spin–orbit coupling, which would split Sb 5p.", "The remaining notes are on the crystal's structure and ground state.", "r²SCAN can give a metal moments that are too large, or that the real one lacks, and can choose the wrong order."], "structure": {"cell": {"a": 7.773, "c": 3.699}, "sites": [["Zr", "3f", 0.4038, 0, 0], ["Zr", "3g", 0.7606, 0, 0.5], ["Fe", "1a", 0, 0, 0], ["Sb", "2d", "1/3", "2/3", 0.5]], "relaxed_in": "r²SCAN", "starting_structure": "a calculated one from the Materials Project"}, "values": {"filled_shells": {"Zr 4d": {"electrons_per_atom": 3.2, "centre_eV": -1.7, "lower_mark_eV": -4.3, "upper_mark_eV": -0.4}, "Fe 3d": {"electrons_per_atom": 6.7, "centre_eV": -2.41, "lower_mark_eV": -3.3, "upper_mark_eV": -0.9}, "Sb 5s": {"electrons_per_atom": 1.5, "centre_eV": -10.23, "lower_mark_eV": -10.9, "upper_mark_eV": -8.1}, "Sb 5p": {"electrons_per_atom": 3.6, "centre_eV": -3.61, "lower_mark_eV": -5.0, "upper_mark_eV": -1.5}}, "states_at_the_fermi_level_per_eV_per_atom": 0.64, "mean_states_per_eV_per_atom_in_ranges_from_the_fermi_level": {"−1.5 to 0 eV": 1.0, "−0.3 to 0 eV": 0.67, "0 to 0.3 eV": 0.87, "0 to 1.5 eV": 0.77}, "shares_at_the_fermi_level_percent": {"Zr 4d": 78, "Fe 3d": 11, "Sb 5p": 2, "the rest": 8}, "states_at_the_fermi_level_per_eV_per_atom_of_its_element": {"Zr 4d": 0.74, "Fe 3d": 0.65, "Sb 5s": 0.005, "Sb 5p": 0.065}}, "ground_state": {"method": "r²SCAN", "program": "our DFT code", "energy_above_hull_meV_per_atom": 0, "magnetic_order": "antiferromagnetic"}, "notes_on_the_results": {"notes": ["Within 1.5 eV of the Fermi level the density of states, per eV and atom and averaged over about 0.1 eV, is highest (1.20) at −0.75 eV. Within 1.5 eV of the Fermi level it is lowest (0.62) at −0.10 eV."]}, "run_times": {"this_property": ["Our DFT code, r²SCAN single point with density of states (18 atoms, 150 k-points, 810-point k-mesh for the density of states, spin-polarised): 2.0 min on 16 vCPUs (AMD EPYC)."]}}